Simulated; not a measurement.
{"formula": "Ba2Pd4GeSb3", "space_group": "P-4m2", "property": "plasma frequency and Fermi velocity", "method": {"name": "r²SCAN", "program": "The DFT code and BoltzTraP2 26.3.1", "known_error": "In our tests on 28 metals, its plasma frequencies missed the measured ones by 13% in the median and were mostly too high, most of all in the magnets Fe and FeSn, at 1.7 and 2.6 times the measured."}, "notes": ["BoltzTraP2 interpolated the bands from 594 irreducible k-points. The sums over the Fermi surface are at 300 K, without spin–orbit coupling. The plasma frequency is Drude's, unscreened. All electrons are taken to have one mean free path λ, which isn't calculated. Correlations that make electrons heavier are left out."], "structure": {"cell": {"a": 4.701, "c": 10.726}, "sites": [["Ba", "2g", 0, 0.5, 0.2516], ["Pd", "1a", 0, 0, 0], ["Pd", "1b", 0.5, 0.5, 0], ["Pd", "2g", 0, 0.5, 0.6172], ["Ge", "1c", 0.5, 0.5, 0.5], ["Sb", "1d", 0, 0, 0.5], ["Sb", "2g", 0, 0.5, 0.874]], "relaxed_in": "r²SCAN", "starting_structure": "a calculated one from the Alexandria database"}, "values": {"plasma_frequency_eV": 4.1, "rms_fermi_velocity_1e5_m_per_s": 5.42, "resistivity_times_mean_free_path_1e-16_ohm_m2": 16.6, "lowest_plasma_frequency_eV": 2.43, "highest_plasma_frequency_eV": 4.73, "resistivity_times_mean_free_path_along_best_axis_1e-16_ohm_m2": 12.8, "resistivity_times_mean_free_path_along_worst_axis_1e-16_ohm_m2": 40.2}, "ground_state": {"method": "r²SCAN", "program": "dft", "energy_above_hull_meV_per_atom": 16, "magnetic_order": "none"}, "notes_on_the_results": {"notes": ["The plasma frequency is 4.73 eV in the ab plane and 2.43 along c, with a root mean square of 4.10. On their own k-mesh, these sums have 0.52 states per eV and atom at the Fermi level.", "The resistivity times λ is 12.8 × 10⁻¹⁶ Ω m² in the ab plane and 40.2 along c, with a harmonic mean of 16.6."]}, "run_times": {"this_property": ["r²SCAN single point with band energies (10 atoms, 196 k-points, bands at 40 k-points): 27 s on 4 vCPUs (AMD EPYC).", "r²SCAN single point with band energies, 6 runs (10 atoms, 196 k-points): from 18 s (bands at 98 k-points) to 45 s (bands at 320 k-points) on 16 vCPUs (AMD EPYC), summing to 3.2 min.", "BoltzTraP2, band interpolation and Boltzmann transport, 4 runs (10 atoms, 6 bands): from 4 s (40 irreducible k-points) to 7 s (594 irreducible k-points) on 4 vCPUs (AMD EPYC), summing to 24 s.", "Together these used 55 vCPU-minutes."]}}